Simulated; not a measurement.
{"formula": "La3YSe6", "space_group": "P2_1/c", "property": "relaxed structure and formation energy", "method": {"name": "r²SCAN+rVV10", "program": "dft"}, "notes": ["A learned potential took the relaxation's first steps, and DFT finished it. No distortion of lower symmetry was looked for, except any that an order of spins or orbitals brings, so the crystal may be unstable against one.", "The hull is built from a list of measured and predicted phases of these elements, in the same method. Most of those were relaxed by a learned potential and then loosely by DFT, which in a few left the potential's cell as it was.", "In our tests the cohesive energies of 22 transition metals missed by 0.4 eV per atom on average, and a compound carries its elements' errors in proportion.", "A label such as La1 counts that element's sites, in the structure's order.", "The formation energy is relative to double hcp La, hcp Y (ferromagnetic in r²SCAN+rVV10, unlike the real metal; the moments lower that metal by about 40 meV per Y atom) and trigonal Se.", "The gap in r²SCAN+rVV10 is typically 20 to 30% too narrow, by our tests."], "structure": {"cell": {"a": 7.087, "b": 7.842, "c": 12.654, "beta": 122.93}, "sites": [["La", "2a", 0, 0, 0], ["La", "4e", 0.2933, 0.0987, 0.7528], ["Y", "2d", 0.5, 0, 0.5], ["Se", "4e", 0.102, 0.0615, 0.258], ["Se", "4e", 0.2563, 0.679, 0.0775], ["Se", "4e", 0.4114, 0.188, 0.0766]], "relaxed_in": "r²SCAN+rVV10", "before_relaxation": {"source": "a calculated one from the Alexandria database", "space_group": "P2_1/c", "cell": {"a": 7.152, "b": 7.856, "c": 12.741, "beta": 122.63}, "sites": [["La", "2a", 0, 0, 0], ["La", "4e", 0.295, 0.0982, 0.7539], ["Y", "2d", 0.5, 0, 0.5], ["Se", "4e", 0.1019, 0.062, 0.258], ["Se", "4e", 0.2626, 0.6814, 0.0809], ["Se", "4e", 0.4089, 0.1885, 0.0777]]}}, "values": {"formation_energy_eV_per_atom": -2.252, "energy_above_hull_meV_per_atom": 76, "cohesive_energy_eV_per_atom": 5.58, "band_gap_eV": 2.24, "gap_is_direct": false, "least_direct_gap_eV": 2.33, "density_g_per_cm3": 5.51, "volume_Å3_per_atom": 29.51, "magnetic_order": "none", "dimensions_of_bonding": 3, "is_polar": false, "nearest_neighbours_Å": {"Y–Se": 2.79, "La–Se": 2.92}, "neighbours": {"La1": "6 Se (2 at 2.92, 2 at 2.94 and 2 at 2.97 Å) [LaSe₆ octahedron]", "La2": "8 Se (6 at 3.00 to 3.24 and 2 at 3.77 to 3.92 Å) [1 more Se at 4.54 Å]", "Y": "6 Se (2 at 2.79, 2 at 2.82 and 2 at 2.86 Å) [YSe₆ octahedron, angles 87 to 93°]", "Se1": "1 Y at 2.86 Å and 3 La (1 at 2.97, 1 at 3.00 and 1 at 3.01 Å)", "Se2": "1 Y at 2.79 Å and 4 La (3 at 2.94 to 3.22 and 1 at 3.92 Å)", "Se3": "1 Y at 2.82 Å and 4 La (3 at 2.92 to 3.24 and 1 at 3.77 Å)"}, "lowest_mixture_of_other_formulas": [{"formula": "La2Se3", "space_group": "Pnma", "share_of_atoms": 0.5, "formation_energy_eV_per_atom": -2.356, "structure_is_by_analogy": true}, {"formula": "LaYSe3", "space_group": "Pnma", "share_of_atoms": 0.5, "formation_energy_eV_per_atom": -2.286, "structure_is_from": "Alexandria"}], "energy_above_that_mixture_meV_per_atom": 70}, "notes_on_the_results": {"notes": ["Through its 6 Se, La1 shares faces with 2 La, edges with 4 La, and corners with 2 La (La–Se–La 131°) and 6 Y. Through its 8 Se, La2 shares faces with 1 La and 1 Y, edges with 6 La and 2 Y, and corners with 7 La and 1 Y. Through its 6 Se, Y shares faces with 2 La, edges with 4 La, and corners with 8 La.", "The crystal lies 76 meV per atom above another structure of this formula, one built by analogy with a form of La₃LuSe₆, in space group Pnnm. That structure has a formation energy of −2.327 eV per atom and 27.5 Å³ per atom, and is listed with 40 atoms in its primitive cell. On its own mesh of k-points, that structure's gap is 0.8 eV in r²SCAN+rVV10 (a full calculation, which looks between those k-points, may find it up to 1 eV narrower, or closed).", "No moments survive from a start with parallel spins.", "The band gap is indirect, from Γ to the zone-boundary point k = (0.5, 0.5, −0.5). The least direct gap lies at Γ. Here k is in the reciprocal axes of the conventional cell."], "on_the_method": {"known_error": "On compounds with a large volume per atom in our tests, it missed measured formation enthalpies by 0.06 eV per atom and volumes by 1.7% on average. Its competing phases and elements may have used any of our builds. Put on one zero, their energies agreed within 0.13 meV per atom in nine of ten, but about one magnetic run in fifty ended in another state."}}, "run_times": {"relaxation_and_ground_state": ["The learned potential PET-MAD, first guess at the structure, which DFT may not use (20 atoms): 18 s on 4 vCPUs (Intel Xeon).", "r²SCAN+rVV10 single point, 2 runs (20 atoms): 16 s (24 k-points, spin-polarised) and 30 s (72 k-points) on 16 vCPUs (Intel Xeon).", "r²SCAN+rVV10 relaxation (20 atoms, 24 k-points, 5 steps): 22 s on 16 vCPUs (Intel Xeon).", "r²SCAN+rVV10 single point with band energies, 2 runs (20 atoms, 24 k-points): 26 s (bands at 54 k-points) and 30 s (bands at 10 k-points) on 16 vCPUs (Intel Xeon).", "Together these used 34 vCPU-minutes."]}}